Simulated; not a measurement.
{"formula": "Cu3VS4", "space_group": "P-43m", "property": "relaxed structure and ground state", "method": {"name": "HSEsol", "program": "dft", "in_general": "The crystal is relaxed with density functional theory in a plane-wave PAW code, using HSEsol, a hybrid of PBEsol with a quarter of exact exchange at short range, with spin. DFT starts from a learned potential's guess (PET-MAD or PET-OMat) where that lies near the starting structure, and from the starting structure too where the guess goes far. A few collinear magnetic orders are tried wherever a moment survives, and the relaxation keeps the starting symmetry unless such an order lowers it. All this is at 0 K, for perfectly ordered crystals, without zero-point energy, spin–orbit coupling, a Hubbard U or long-range dispersion forces. Here r²SCAN relaxes each crystal first and searches its magnetic orders. HSEsol then relaxes it again on a coarser k-mesh, and its energy is corrected to the usual mesh by the change that r²SCAN shows between the two. In HSE06, where we tested it, that leaves an error of about 2 meV per atom in an insulator, and up to 20 in a metal. Where both functionals give a crystal no moments and a gap of over 0.15 eV, and r²SCAN shows that the coarser mesh displaces its structure, that is corrected in the same way.", "caveats": ["HSEsol keeps HSE06's screening length, which HSE06's authors chose partly by its agreement with 13 solids' measured band gaps, and this crystal may have been among them."]}, "structure": {"cell": {"a": 5.372}, "sites": [["Cu", "3c", 0, 0.5, 0.5], ["V", "1b", 0.5, 0.5, 0.5], ["S", "4e", 0.2666, 0.2666, 0.2666]], "relaxed_in": "HSEsol", "starting_structure": "a measured one from the Crystallography Open Database", "before_relaxation": {"space_group": "P-43m", "cell": {"a": 5.391}, "sites": [["Cu", "3c", 0, 0.5, 0.5], ["V", "1b", 0.5, 0.5, 0.5], ["S", "4e", 0.2628, 0.2628, 0.2628]]}}, "values": {"volume_Å3_per_atom": 19.38, "density_g_per_cm3": 3.96, "formation_energy_eV_per_atom": -0.729, "band_gap_eV": 2.04, "least_direct_gap_eV": 2.41, "magnetic_order": "none"}, "measured": ["Measured at an unlisted temperature: a = 5.391 Å (Trojer, American Mineralogist 51, 890, 1966; COD 9000142). The relaxed volume is 1.1% smaller. In the measured cell, the relaxed fractional coordinates put every atom within 0.04 Å of its measured place."], "notes_on_the_results": {"notes": ["Relaxed Cu₃VS₄: space group P-43m, 8 atoms in the primitive cell, 19.38 Å³ per atom, 3.96 g/cm³", "Neighbours: Cu has 4 S at 2.28 Å and 2 V at 2.69 Å [CuS₄ tetrahedron, angles 102 to 113°]. V has 4 S at 2.17 Å and 6 Cu at 2.69 Å [VS₄ tetrahedron]. S has 1 V at 2.17 Å and 3 Cu at 2.28 Å. The shortest Cu–Cu distance is 3.80 Å.", "Formation energy: −0.729 eV per atom, from fcc Cu (space group Fm-3m), bcc V (space group Im-3m, ferromagnetic in the lowest state that our search found in HSEsol, unlike the real metal) and orthorhombic S₈ (space group Fddd).", "Magnetism: no moments.", "r²SCAN had relaxed the crystal to 19.43 Å³ per atom.", "Band gap (HSEsol): 2.04 eV, indirect, from R to X. The least direct gap is 2.41 eV, at a point near k = (0.5, 0.5, 0.14). On this structure r²SCAN's gap is 1.21 eV, and its least direct gap is 1.55 eV. Here k is in the reciprocal axes of the conventional cell."]}, "run_times": {"this_calculation": ["r²SCAN single point, 4 runs (8 atoms): from 2 s (32 k-points) to 9 s (54 k-points, spin-polarised) on 4 vCPUs, summing to 23 s.", "r²SCAN relaxation (8 atoms, 54 k-points, 4 steps): 9 s on 4 vCPUs (AMD EPYC).", "HSEsol relaxation (8 atoms, 32 k-points, 4 steps): 29 s on 16 vCPUs (AMD EPYC).", "r²SCAN single point with band energies, 3 runs (8 atoms, 54 k-points): from 3 s (bands at 7 k-points) to 7 s (bands at 36 k-points) on 4 vCPUs (AMD EPYC), summing to 16 s.", "HSEsol single point with band energies (8 atoms, 5×5×5 k-mesh, bands at 4 k-points): 60 s on 16 vCPUs (AMD EPYC).", "Together these used 27 vCPU-minutes."]}}